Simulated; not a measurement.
{"formula": "RbMnSbCl6", "space_group": "P312", "property": "orbital make-up of the electronic states", "method": {"name": "r²SCAN+U+rVV10 (U = 1.7 eV on Mn), with Löwdin's projections of the states", "program": "our DFT code", "known_error": "In our tests on eleven compounds of Cr to Ni, VASP's U, which acts on other orbitals than our DFT code's, gave the d states 1 to 9 points more of the valence edge, in one made the lowest empty state another band's, and moved the d states' centre up by up to 0.4 eV and the anion's p down by up to 0.6 in the five where those were compared, while another choice of orbitals often changes a share by 10 to 60% of itself."}, "notes": ["Our DFT code projects the states on free atoms' orbitals, made orthogonal by Löwdin's method, and our own script averages over energy, so counts and shares are approximate.", "A shell's centre is the mean energy of the middle 80% of its filled states, over all its element's atoms, and its marks are the means around their 10% and 90% points. Its count includes its share of the bonds, so a formally empty shell has one too.", "Energies are from the valence-band top, and states are counted down to −12 eV, or −17 for Rb 4p, Sb 5s, Sb 5p and Cl 3p. A shell may have gaps between its marks, so its centre is a mean and needn't be a level. Weight in a distant band can pull a mark far out, and the centre too.", "The U lowers the filled states of the shell that it acts on and raises the empty ones, so these figures depend on its size.", "The shares of the highest filled and the lowest empty state are means over any states that are degenerate with them. Those within 0.3 eV can differ, since a flatter band nearby can outweigh that state.", "The rest of the states lies in shells that aren't named, such as most elements' outer s, or in no orbital, as between the atoms. Most metals' empty p shells aren't projected on, so their neighbours' counts and shares take in part of that weight.", "These states are calculated without spin–orbit coupling, which would split Rb 4p and Sb 5p.", "The remaining notes are on the crystal's structure and ground state.", "In our tests on five chlorides and bromides, the gap in r²SCAN with a U was up to 1.5 eV too narrow.", "With spin–orbit coupling a gap in r²SCAN+U+rVV10 is usually too narrow, so it needn't be nearer the real one than the gap without.", "r²SCAN+U+rVV10 can choose the wrong magnetic order, or give one to a crystal that really has none."], "caution": "The crystal's structure or ground state is in some doubt; see the notes after the results.", "structure": {"cell": {"a": 6.77, "c": 7.025}, "sites": [["Rb", "1a", 0, 0, 0], ["Mn", "1d", "1/3", "2/3", 0.5], ["Sb", "1f", "2/3", "1/3", 0.5], ["Cl", "6l", 0.0132, 0.3792, 0.7118]], "relaxed_in": "r²SCAN+U+rVV10 (U = 1.7 eV on Mn)", "starting_structure": "a calculated one from the Alexandria database"}, "values": {"filled_shells": {"Rb 4p": {"electrons_per_atom": 6.0, "centre_eV": -9.28, "lower_mark_eV": -9.3, "upper_mark_eV": -9.2}, "Mn 3d": {"electrons_per_atom": 5.2, "centre_eV": -2.77, "lower_mark_eV": -4.1, "upper_mark_eV": -0.6}, "Sb 5s": {"electrons_per_atom": 2.0, "centre_eV": -6.91, "lower_mark_eV": -11.7, "upper_mark_eV": 0.0}, "Sb 5p": {"electrons_per_atom": 1.9, "centre_eV": null, "lower_mark_eV": null, "upper_mark_eV": -2.9}, "Cl 3p": {"electrons_per_atom": 5.6, "centre_eV": -2.34, "lower_mark_eV": -4.1, "upper_mark_eV": -1.0}}, "shares_within_0.3_eV_of_the_valence_band_top_percent": {"Cl 3p": 73, "Sb 5s": 22, "Mn 3d": 3, "the rest": 2}, "shares_within_0.3_eV_of_the_conduction_band_bottom_percent": {"Sb 5p": 62, "Cl 3p": 24, "Mn 3d": 3, "the rest": 12}, "shares_of_the_highest_filled_state_percent": {"Cl 3p": 74, "Sb 5s": 23, "Mn 3d": 2, "the rest": 1}, "shares_of_the_lowest_empty_state_percent": {"Sb 5p": 63, "Cl 3p": 22, "Mn 3d": 2, "the rest": 13}}, "ground_state": {"method": "r²SCAN+U+rVV10", "program": "our DFT code", "energy_above_hull_meV_per_atom": 43, "magnetic_order": "antiferromagnetic", "kind_of_order_is_decided_in_this_method": false}, "notes_on_the_results": {"notes": ["Part of Sb 5p lies far down, among the s bands, which pull its lower mark down to −14.7 eV, and can pull its centre too, which comes out at −5.23 eV, so neither is given as a value.", "The highest energy at which Rb 4p holds most of the states is −9.25 eV, and the next band begins 0.75 eV above that.", "The remaining notes are on the crystal's structure and ground state.", "The magnetic order is undecided, since the lowest states are too close to rank with confidence.", "The gap depends on the order: in r²SCAN+U+rVV10 and on the same k-points, another state, with a net moment of 5.0 μB per formula unit, has a gap that is 0.06 eV narrower."]}, "run_times": {"this_property": ["Our DFT code, r²SCAN+U+rVV10 single point with density of states (18 atoms, 5×5×5 k-mesh, 10×10×10 k-mesh for the density of states, spin-polarised): 6.2 min on 16 vCPUs (AMD EPYC)."]}}